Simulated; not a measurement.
{"series": "Core levels of the products of the adsorption of NF3 on wurtzite ZnO(10-10)", "what_changes": "how the surface is ended", "about": "These values are gathered from the members' own records, and the series may have further members that aren't given here. A pair of members is compared in the methods that have both. The methods disagree on it if two put it in opposite orders, each by more than any stated margin, and it's otherwise too close to tell if one is within that margin. Signs are counted likewise. A percentage is null where the mean size is within the margin. Agreement between methods doesn't show that they're right.", "quantities": [{"quantity": "F 1s binding energy from the clean face's vacuum level, in eV", "methods_and_checks": ["Plane-wave PAW DFT in VASP 6.6.1, as the difference of total energies with and without a core hole, corrected on a surface for the hole's periodic images. Each functional takes the same structure, which r²SCAN+rVV10 in our DFT code relaxed, mostly from a learned potential's proposal. Each element's binding energies are tied to one measured line, so the functionals' agreement on their size shows little, and it's their changes between members that test them. The runs have a frozen core, and on our test molecules r²SCAN's 2p shifts of Al, Si, P and S were on average 6 to 7% larger than all-electron PySCF's, by up to 0.6 eV, and some metals' were off by as large a share or more. A small shift whose initial- and final-state parts nearly cancel can be off by a larger one. A member with unlike atoms of an element gives the sort that its note names. Unless the quantity names an element, that atom can be of another element from one member to the next, as the one that binds comes first. Outside metals each face has its own zero, its vacuum level, so a change of binding energy between faces includes that of their potentials, and spectra wouldn't show it as it stands. Members can differ in their site and coverage, and their own records have the known errors."], "members": [{"member": "bare wurtzite ZnO(10-10)", "note": "1s of F, bonded to 2 Zn of the surface; its sort is unchecked against measurements", "r²SCAN": 688.95, "HSE06": 688.88, "PBEsol": 688.95}, {"member": "fluorinated wurtzite ZnO(10-10), with 11.9 F per nm²", "note": "1s of F, bonded to 2 Zn of the surface; its sort is unchecked against measurements", "r²SCAN": 691.41, "HSE06": 691.49, "PBEsol": 691.18}], "agreement": {"margin": 0.1, "all methods": {"on_each_member's_sign": {"agree": 2, "disagree": 0}, "on_each_pair's_order": {"agree": 1, "disagree": 0}}, "HSE06 against r²SCAN": {"on_each_member's_sign": {"agree": 2, "disagree": 0}, "on_each_pair's_order": {"agree": 1, "disagree": 0}, "mean_difference": 0.005, "mean_absolute_difference_as_percent_of_the_mean_size": 0.0, "mean_absolute_difference_in_changes_between_members_as_percent_of_their_mean_size": 6.1}, "PBEsol against r²SCAN": {"on_each_member's_sign": {"agree": 2, "disagree": 0}, "on_each_pair's_order": {"agree": 1, "disagree": 0}, "mean_difference": -0.115, "mean_absolute_difference_as_percent_of_the_mean_size": 0.0, "mean_absolute_difference_in_changes_between_members_as_percent_of_their_mean_size": 9.3}}}, {"quantity": "shift from free NF3's F bonded to N, in eV", "methods_and_checks": ["Plane-wave PAW DFT in VASP 6.6.1, as the difference of total energies with and without a core hole, corrected on a surface for the hole's periodic images. Each functional takes the same structure, which r²SCAN+rVV10 in our DFT code relaxed, mostly from a learned potential's proposal. Each element's binding energies are tied to one measured line, so the functionals' agreement on their size shows little, and it's their changes between members that test them. The runs have a frozen core, and on our test molecules r²SCAN's 2p shifts of Al, Si, P and S were on average 6 to 7% larger than all-electron PySCF's, by up to 0.6 eV, and some metals' were off by as large a share or more. A small shift whose initial- and final-state parts nearly cancel can be off by a larger one. A member with unlike atoms of an element gives the sort that its note names. Unless the quantity names an element, that atom can be of another element from one member to the next, as the one that binds comes first. Outside metals each face has its own zero, its vacuum level, so a change of binding energy between faces includes that of their potentials, and spectra wouldn't show it as it stands. Members can differ in their site and coverage, and their own records have the known errors."], "members": [{"member": "bare wurtzite ZnO(10-10)", "note": "1s of F, bonded to 2 Zn of the surface; counted from free NF3's F bonded to N; its sort is unchecked against measurements", "r²SCAN": -5.84, "HSE06": -5.97, "PBEsol": -5.82}, {"member": "fluorinated wurtzite ZnO(10-10), with 11.9 F per nm²", "note": "1s of F, bonded to 2 Zn of the surface; counted from free NF3's F bonded to N; its sort is unchecked against measurements", "r²SCAN": -3.39, "HSE06": -3.36, "PBEsol": -3.59}], "agreement": {"margin": 0.1, "all methods": {"on_each_member's_sign": {"agree": 2, "disagree": 0}, "on_each_pair's_order": {"agree": 1, "disagree": 0}}, "HSE06 against r²SCAN": {"on_each_member's_sign": {"agree": 2, "disagree": 0}, "on_each_pair's_order": {"agree": 1, "disagree": 0}, "mean_difference": -0.05, "mean_absolute_difference_as_percent_of_the_mean_size": 1.7, "mean_absolute_difference_in_changes_between_members_as_percent_of_their_mean_size": 6.5}, "PBEsol against r²SCAN": {"on_each_member's_sign": {"agree": 2, "disagree": 0}, "on_each_pair's_order": {"agree": 1, "disagree": 0}, "mean_difference": -0.09, "mean_absolute_difference_as_percent_of_the_mean_size": 2.4, "mean_absolute_difference_in_changes_between_members_as_percent_of_their_mean_size": 9.0}}}, {"quantity": "shift from the substrate's own line, of a surface atom that the species has changed, in eV", "methods_and_checks": ["Plane-wave PAW DFT in VASP 6.6.1, as the difference of total energies with and without a core hole, corrected on a surface for the hole's periodic images. Each functional takes the same structure, which r²SCAN+rVV10 in our DFT code relaxed, mostly from a learned potential's proposal. Each element's binding energies are tied to one measured line, so the functionals' agreement on their size shows little, and it's their changes between members that test them. The runs have a frozen core, and on our test molecules r²SCAN's 2p shifts of Al, Si, P and S were on average 6 to 7% larger than all-electron PySCF's, by up to 0.6 eV, and some metals' were off by as large a share or more. A small shift whose initial- and final-state parts nearly cancel can be off by a larger one. A member with unlike atoms of an element gives the sort that its note names. Unless the quantity names an element, that atom can be of another element from one member to the next, as the one that binds comes first. Outside metals each face has its own zero, its vacuum level, so a change of binding energy between faces includes that of their potentials, and spectra wouldn't show it as it stands. Members can differ in their site and coverage, and their own records have the known errors."], "members": [{"member": "bare wurtzite ZnO(10-10)", "note": "2p3/2 of surface Zn bonded to 3 O, and to F of the species; the mean of 2 at 0.21 and 1 at 0.73 in r²SCAN; its sort is unchecked against measurements", "r²SCAN": 0.38, "HSE06": 0.41, "PBEsol": 0.36}, {"member": "fluorinated wurtzite ZnO(10-10), with 11.9 F per nm²", "note": "2p3/2 of surface Zn bonded to O and 2 F, and to 2 F of the species; its sort is unchecked against measurements", "r²SCAN": 0.86, "HSE06": 0.93, "PBEsol": 0.71}], "agreement": {"margin": 0.1, "all methods": {"on_each_member's_sign": {"agree": 2, "disagree": 0}, "on_each_pair's_order": {"agree": 1, "disagree": 0}}, "HSE06 against r²SCAN": {"on_each_member's_sign": {"agree": 2, "disagree": 0}, "on_each_pair's_order": {"agree": 1, "disagree": 0}, "mean_difference": 0.05, "mean_absolute_difference_as_percent_of_the_mean_size": 8.1, "mean_absolute_difference_in_changes_between_members_as_percent_of_their_mean_size": 8.3}, "PBEsol against r²SCAN": {"on_each_member's_sign": {"agree": 2, "disagree": 0}, "on_each_pair's_order": {"agree": 1, "disagree": 0}, "mean_difference": -0.085, "mean_absolute_difference_as_percent_of_the_mean_size": 13.7, "mean_absolute_difference_in_changes_between_members_as_percent_of_their_mean_size": 27.1}}}]}